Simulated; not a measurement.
{"formula": "Zr4TiRu5", "space_group": "P4/mmm", "property": "plasma frequency and Fermi velocity", "method": {"name": "r²SCAN", "program": "The DFT code and BoltzTraP2 26.3.1", "known_error": "In our tests on 28 metals, its plasma frequencies missed the measured ones by 13% in the median and were mostly too high, most of all in the magnets Fe and FeSn, at 1.7 and 2.6 times the measured."}, "notes": ["BoltzTraP2 interpolated the bands from 5220 irreducible k-points. The sums over the Fermi surface are at 300 K, without spin–orbit coupling. The plasma frequency is Drude's, unscreened. All electrons are taken to have one mean free path λ, which isn't calculated. Correlations that make electrons heavier are left out."], "values": {"plasma_frequency_eV": 4.51, "rms_fermi_velocity_1e5_m_per_s": 7.26, "resistivity_times_mean_free_path_1e-16_ohm_m2": 18.0, "lowest_plasma_frequency_eV": 4.28, "highest_plasma_frequency_eV": 4.62, "resistivity_times_mean_free_path_along_best_axis_1e-16_ohm_m2": 17.3, "resistivity_times_mean_free_path_along_worst_axis_1e-16_ohm_m2": 19.7}, "structure": {"cell": {"a": 3.222, "c": 16.118}, "sites": [["Zr", "2g", 0, 0, 0.1946], ["Zr", "2g", 0, 0, 0.3982], ["Ti", "1a", 0, 0, 0], ["Ru", "1d", 0.5, 0.5, 0.5], ["Ru", "2h", 0.5, 0.5, 0.0924], ["Ru", "2h", 0.5, 0.5, 0.2964]], "relaxed_in": "r²SCAN", "starting_structure": "a calculated one from the Alexandria database"}, "ground_state": {"method": "r²SCAN", "program": "dft", "energy_above_hull_meV_per_atom": 26, "magnetic_order": "none"}, "notes_on_the_results": {"notes": ["The plasma frequency is 4.62 eV in the ab plane and 4.28 along c, with a root mean square of 4.51. On their own k-mesh, these sums have 0.25 states per eV and atom at the Fermi level.", "The resistivity times λ is 17.3 × 10⁻¹⁶ Ω m² in the ab plane and 19.7 along c, with a harmonic mean of 18.0."]}, "run_times": {"this_property": ["r²SCAN single point with band energies (10 atoms, 288 k-points, bands at 56 k-points): 16 s on 4 vCPUs (AMD EPYC).", "r²SCAN single point with band energies, 15 runs (10 atoms, 288 k-points): from 10 s (bands at 132 k-points) to 30 s (bands at 1,044 k-points) on 16 vCPUs (AMD EPYC), summing to 5.2 min.", "BoltzTraP2, band interpolation and Boltzmann transport, 5 runs (10 atoms, 10 bands): from 7 s (132 irreducible k-points) to 36 s (1,965 irreducible k-points) on 4 vCPUs (AMD EPYC), summing to 70 s.", "BoltzTraP2, band interpolation and Boltzmann transport (10 atoms, 10 bands, 5,220 irreducible k-points): 3.1 min on 32 vCPUs (AMD EPYC).", "Together these used 3.1 vCPU-hours."]}}